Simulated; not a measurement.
{"formula": "C9H6O2", "space_group": "P-1", "property": "spin–orbit splittings at the band edges", "method": {"name": "r²SCAN with spin–orbit coupling", "program": "dft", "known_error": "In our tests on 11 semiconductors with no atom heavier than tellurium, r²SCAN's split-off energies were typically 5% under the measured ones (in Carrier and Wei, arXiv:cond-mat/0403409), while its gaps are usually too narrow, and its spin splittings have had only one test against measurement (Sakano et al., arXiv:1205.3005)."}, "notes": ["The bands, and so the gap, were made self-consistent with spin–orbit coupling, with no atom moved.", "The crystal has an inversion, which with time reversal keeps every level twofold, so no band's spins are split.", "Coordinates of k are in the reciprocal axes of the conventional cell.", "The remaining notes are on the crystal's structure and ground state.", "In a crystal of molecules, the gap in r²SCAN+rVV10 was typically 35 to 45% narrower than by G₀W₀ in our tests."], "structure": {"cell": {"a": 3.694, "b": 8.058, "c": 11.713, "alpha": 102.3, "beta": 95.64, "gamma": 100.88}, "sites": [["C", "2i", 0.1245, 0.5078, 0.281], ["C", "2i", 0.1422, 0.4534, 0.1615], ["C", "2i", 0.1918, 0.4027, 0.3567], ["C", "2i", 0.2304, 0.2924, 0.1162], ["C", "2i", 0.2634, 0.2393, 0.9948], ["C", "2i", 0.299, 0.1958, 0.8921], ["C", "2i", 0.2765, 0.2414, 0.3124], ["C", "2i", 0.2961, 0.1863, 0.1925], ["C", "2i", 0.3589, 0.1302, 0.392], ["H", "2i", 0.0571, 0.6326, 0.315], ["H", "2i", 0.0902, 0.5361, 0.1027], ["H", "2i", 0.1846, 0.4448, 0.4503], ["H", "2i", 0.3366, 0.1538, 0.8021], ["H", "2i", 0.3648, 0.0623, 0.1583], ["H", "2i", 0.3987, 0.1116, 0.5531], ["O", "2i", 0.3128, 0.188, 0.5023], ["O", "2i", 0.4672, 0.9941, 0.3581]], "relaxed_in": "r²SCAN+rVV10", "starting_structure": "a measured one from the Crystallography Open Database"}, "values": {"r²SCAN_gap_without_the_coupling_eV": 2.85, "r²SCAN_gap_with_the_coupling_eV": 2.85, "valence_top_at": "zone-boundary point k = (0, 0, 0.5)", "conduction_bottom_at": "zone-boundary point k = (0, 0.5, 0)", "valence_spin_splitting_meV": 0, "valence_spin_splitting_coefficient_α_eV_Å": 0, "conduction_spin_splitting_meV": 0, "conduction_spin_splitting_coefficient_α_eV_Å": 0}, "ground_state": {"method": "r²SCAN+rVV10", "program": "dft", "energy_above_hull_meV_per_atom": 296, "magnetic_order": "none"}, "notes_on_the_results": {"notes": ["Without the coupling, neither edge is a threefold level that lies clear of the other bands, so no split-off energy is given.", "The remaining notes are on the crystal's structure and ground state.", "Its volume ends 9% smaller than in the measured structure from which it began. The calculation leaves out thermal and zero-point expansion."]}, "run_times": {"this_property": ["r²SCAN single point, 2 runs (34 atoms): 6 s (32 k-points) and 11 s (144 k-points) on 16 vCPUs (AMD EPYC).", "r²SCAN single point with band energies, 2 runs (34 atoms, 32 k-points): 13 s (bands at 59 k-points) and 15 s (bands at 140 k-points) on 16 vCPUs (AMD EPYC).", "r²SCAN+SOC single point with band energies (34 atoms, 32 k-points, with a search for the band edges over many further k-points): 15 s on 16 vCPUs (AMD EPYC).", "Together these used 16 vCPU-minutes."]}}